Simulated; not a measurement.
{"formula": "BaLa2Se4", "space_group": "Pnma", "property": "lattice thermal conductivity", "of": {"temperature_K": 300}, "method": {"name": "the phonons' Boltzmann equation with three-phonon, four-phonon and isotope scattering, and wave-like tunnelling between branches, on forces from r²SCAN+rVV10", "program": "The DFT code, phono3py 4.13 and FourPhonon 1.3, with our own scripts for the force constants", "known_error": "In our test of r²SCAN near 300 K on 44 crystals that are bonded in three dimensions, it lay typically 13% above single crystals' measured values and 50% above polycrystals', and one in ten was off by a factor of 2."}, "notes": ["The crystal is taken as perfectly ordered, and any mixing of its elements on one kind of site, as in a solid solution, would usually lower the conductivity, and greatly if their masses differ widely.", "The conductivity is a mean over directions, for the perfect lattice as it is at 0 K, whether or not that survives to this temperature.", "The force constants were fitted to the forces in 50 randomly displaced supercells, with Born charges found by perturbation theory with r²SCAN.", "The strongest bonds set the cubic forces' share, which says little of a loosely held atom.", "The carriers' medians are weighted by the heat that each mode carries, and that of the free path needn't be the product of the other two. These medians follow whichever modes still carry the heat, so more scattering can raise them.", "Branches are counted from the lowest at each wavevector.", "The phonons' mesh has 195 wavevectors, and a listed mode's share of the heat is that of all its equivalent wavevectors together. The modes nearest Γ also stand for the longer waves that the mesh misses, so their shares, and those of the lowest frequencies, depend on the mesh.", "Tunnelling between branches is in the conductivity, and is left out of the shares of the heat and of the medians.", "An element's sites are numbered in the order in which the structure lists them.", "Wavevectors q are in the reciprocal axes of the conventional cell.", "The remaining notes are on the crystal's structure and ground state.", "The gap in r²SCAN+rVV10 is typically 20 to 30% too narrow, by our tests."], "caution": "The crystal's structure or ground state is in some doubt; see the notes after the results.", "structure": {"cell": {"a": 12.42, "b": 4.46, "c": 15.631}, "sites": [["Ba", "4c", 0.2361, 0.25, 0.1573], ["La", "4c", 0.3947, 0.25, 0.4002], ["La", "4c", 0.4378, 0.25, 0.8908], ["Se", "4c", -0.0038, 0.25, 0.2814], ["Se", "4c", 0.1521, 0.25, 0.5095], ["Se", "4c", 0.2254, 0.25, 0.811], ["Se", "4c", 0.4396, 0.25, 0.5867]], "relaxed_in": "r²SCAN+rVV10", "starting_structure": "a calculated one from the Alexandria database"}, "values": {"conductivity_W_per_m_K": 1.5, "conductivity_by_axis_W_per_m_K": {"a": 1.1, "b": 2.1, "c": 1.2}, "isotopically_pure_conductivity_W_per_m_K": 1.5, "conductivity_in_100_nm_grains_W_per_m_K": 1.2, "conductivity_by_axis_within_one_100_nm_grain_W_per_m_K": {"a": 0.91, "b": 1.7, "c": 0.94}, "frequency_below_which_heat_is_carried_in_100_nm_grains_cm-1": {"50%": 49, "90%": 108}, "percent_of_heat_by_the_lowest_three_branches_in_100_nm_grains": 35, "lattice_thermal_diffusivity_mm2_per_s": 1.1, "isochoric_heat_capacity_MJ_per_m3_K": 1.3, "heat_carriers": {"median_free_path_nm": 13, "median_speed_km_per_s": 1.7, "median_lifetime_ps": 8.0, "percent_of_heat_capacity_that_carries_half_the_heat": 1.6}, "frequency_below_which_heat_is_carried_cm-1": {"50%": 40, "90%": 99}, "percent_of_heat_by_frequency_cm-1": {"0 to 20": 15, "20 to 40": 35, "40 to 60": 19, "60 to 80": 15, "80 to 100": 7, "100 to 120": 3, "120 to 140": 2, "over 140": 5}, "percent_of_heat_by_branch": {"1": 16, "2": 15, "3": 13, "4": 6, "5": 6, "6": 3, "7 to 84": 41}, "modes_that_carry_the_most_heat": [{"branch": 3, "at": "q = (0, 1/13, 0)", "equivalent_wavevectors": 2, "frequency_cm-1": 23, "speed_km_per_s": 4.0, "lifetime_ps": 52, "percent_of_heat": 5.3}, {"branch": 1, "at": "q = (0, 1/13, 1/3)", "equivalent_wavevectors": 4, "frequency_cm-1": 17, "speed_km_per_s": 1.9, "lifetime_ps": 54, "percent_of_heat": 2.6}, {"branch": 5, "at": "q = (0, 1/13, 1/3)", "equivalent_wavevectors": 4, "frequency_cm-1": 37, "speed_km_per_s": 3.8, "lifetime_ps": 13, "percent_of_heat": 2.5}, {"branch": 1, "at": "q = (1/5, 1/13, 1/3)", "equivalent_wavevectors": 8, "frequency_cm-1": 20, "speed_km_per_s": 1.9, "lifetime_ps": 29, "percent_of_heat": 2.4}, {"branch": 3, "at": "q = (1/5, 1/13, 0)", "equivalent_wavevectors": 4, "frequency_cm-1": 30, "speed_km_per_s": 3.6, "lifetime_ps": 13, "percent_of_heat": 1.9}, {"branch": 2, "at": "q = (0, 1/13, 0)", "equivalent_wavevectors": 2, "frequency_cm-1": 14, "speed_km_per_s": 2.4, "lifetime_ps": 41, "percent_of_heat": 1.5}, {"branch": 2, "at": "q = (0, 0, 1/3)", "equivalent_wavevectors": 2, "frequency_cm-1": 17, "speed_km_per_s": 2.3, "lifetime_ps": 29, "percent_of_heat": 1.4}, {"branch": 1, "at": "q = (0, 1/13, 0)", "equivalent_wavevectors": 2, "frequency_cm-1": 13, "speed_km_per_s": 2.2, "lifetime_ps": 43, "percent_of_heat": 1.4}], "heat_capacity_weighted_anharmonic_linewidth_percent_of_frequency": 1.4, "cubic_forces_at_classical_thermal_displacements_percent_of_harmonic": 19, "four_phonon_percent_of_heat_carrying_phonons_scattering": 8, "tunnelling_percent_of_conductivity": 14}, "ground_state": {"method": "r²SCAN+rVV10", "program": "dft", "energy_above_hull_meV_per_atom": 6, "magnetic_order": "none"}, "notes_on_the_results": {"notes": ["The conductivity would be 8% higher without four-phonon scattering, and 1% lower in the relaxation-time approximation.", "Our own correction for the longest sound waves, which phono3py's mesh samples poorly, gives 11% of the conductivity.", "The grains' walls are taken to scatter every phonon. The conductivity in grains includes 0.20 W/(m K) of tunnelling, which was calculated again with the walls' scattering added to the modes' widths. The values by axis within one grain include tunnelling.", "Tunnelling isn't calculated again for the mean values without four-phonon scattering and with one isotope of each element, but is held at 0.20 W/(m K).", "By the fitted force constants, the lowest optical mode at Γ is 37 cm⁻¹, moving the atoms mostly along a, with 39% of its kinetic energy on Se (17% on Se1), 38% on La (24% on La1 and 14% on La2) and 23% on Ba; and the lowest mode of the waves that double the cell, at q = (0, 0, 1/2), is 21 cm⁻¹, moving the atoms mostly along a, with 42% of its kinetic energy on Se (11% on Se1 and 11% on Se4), 38% on La (20% on La1 and 19% on La2) and 20% on Ba. Under 40 cm⁻¹ the fit can be off by tens of cm⁻¹, and can hide a weak instability. A mode can be low because its atoms are heavy, so these shares needn't show which atom is held most loosely.", "A separate calculation of its harmonic spectrum, by frozen waves, found no imaginary mode at its own wavevectors.", "The remaining notes are on the crystal's structure and ground state.", "The crystal lies 6 meV per atom above another structure of this formula, one from the Materials Project in space group I-42d."]}, "run_times": {"this_property": ["Drawing of randomly displaced supercells: 2 s on 4 vCPUs (AMD EPYC).", "r²SCAN+rVV10 single point, 54 runs: from 29 s (84 atoms, 4 k-points) to 4.5 min (140 atoms, 2×2×2 k-mesh) on 16 vCPUs (Intel Xeon), summing to 73 min.", "r²SCAN DFPT permittivity and Born charges with their ground state (28 atoms, 20 k-points, further k-points of its own for the field's response): 2.9 min on 16 vCPUs (Intel Xeon).", "phono3py and FourPhonon, phonon Boltzmann transport with three-phonon scattering and randomly sampled four-phonon processes, after a fit of force constants to given forces (28 atoms, 195 three-phonon q-points): 5.1 min on 16 vCPUs (AMD EPYC).", "Together these used 22 vCPU-hours."]}}